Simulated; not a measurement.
{"step": "CH3* → CH2* + H*", "face": "β-Mo₂N(001)", "about": "Part of a network of reactions for the thermal atomic layer deposition of Mo2N on itself. The slab was cut from the crystal at rev-vdW-DF2's lattice (a = 4.244, c = 7.987 Å), and is 10.3 Å thick, with its lowest 67% of atoms held and Mo and N outermost. In rev-vdW-DF2 it had the lowest surface energy of 12 endings with the film's own formula, of 8 low-index faces that aren't polar, each in its smallest cell. In rev-vdW-DF2's tests of this slab with Cl, CO and an adatom, a finer k-mesh than the energies' moved an energy of adsorption by up to 0.03 eV (1.3%), a wider cell (where the site was the same) by 0.01 eV (0.4%), and more held layers by 0.01 eV (0.6%), where the percentages are of those energies' mean size. In rev-vdW-DF2 3.5% of the bulk crystal's phonon modes are imaginary, down to 125i cm⁻¹, so it may distort, though this slab didn't. By that functional's static energies this ending would take up more N wherever the film is stable, so a lone fragment here binds to a face that would probably be partly covered. Vibrations are taken on a rigid slab, so by the reduced mass the stretch of a bond to one of its N, other than H's, can be a quarter or more too low. The film is taken to be this form of the crystal, though it may grow in another, or be amorphous.", "method": "Plane-wave PAW DFT in our DFT code. rev-vdW-DF2 made the structures and vibrations, from starts that learned potentials proposed, and r²SCAN+rVV10, optB88-vdW and RPBE are single points on those structures. optB88-vdW is close kin to rev-vdW-DF2, so their agreement shows little, and RPBE has no dispersion, so it binds large fragments too weakly. A star marks what is adsorbed. Each fragment is alone in its cell on a clean face, where a film that grows is crowded and rough. Energies are electronic, with no zero-point energy unless they say so. The slab is Mo72N36, with its lowest 72 atoms held, in a cell of 1.08 nm² by 25 Å, with a dipole correction. Its k-mesh is 2×2 shifted for structures and 3×3 shifted for energies, which are extrapolated from a Gaussian smearing of 0.2 eV. Each energy had a search for lower electronic states. rev-vdW-DF2's also tested for a magnet, and the other methods have spin only where it found one. Wavenumbers are with the slab held still, so by the reduced mass the stretch of a bond to one of its atoms is too low, by up to about half where that atom is much the lighter. Reactants and products are each at their lowest found, and apart, from runs that aren't among those timed here. Atoms count as bonded within 1.22 times the sum of their covalent radii plus 0.1 Å, and hollows of different stacking aren't told apart.", "search": "The learned potential PET-MAD began 18 scans and 40 guesses with the bonds half made, and refined the lowest, which it also tried at 24 other places. Another learned potential climbed from 32 copies of the lowest tops. DFT tried 3 of the lowest paths, and a lower one may exist. Moves between sites and conformers are taken to be faster than the step. One calculator jumped between all these structures, which is the likely cause of any warning on its trajectory's energy.", "known_errors": ["Against 15 barriers of small molecules on Ru, Rh, Ir and NiAl, derived from measurements (three are those of functionals that match molecular beams, one of them RPBE), the mean absolute error was 0.41 eV (46% of the mean size) in rev-vdW-DF2, 0.50 (55%) in r²SCAN+rVV10, 0.35 (39%) in optB88-vdW and 0.16 (18%) in RPBE. On average rev-vdW-DF2 put the 7 from the gas 0.56 eV (77%) too low, the 5 splittings on the surface 0.29 eV (31%) too low and the 3 recombinations 0.28 eV (22%) too high. In rev-vdW-DF2, 29 differences between them of over 0.2 eV (0.87 on average) were 58% off, and 86% had the right sign. So rev-vdW-DF2 missed our pass mark (0.2 eV and 25%, with differences under 50% off and 85% right in sign). RPBE met it. Trends between faces are barely tested. No measured case had a halogen, a precursor or a large ligand, or was on Mo or a silicide.", "A random 162 steps were searched again on PET-MAD alone, about three times as hard and from another seed. In rev-vdW-DF2 its top was over 0.1 eV lower (about 14% of a typical barrier) in 24, and that much higher in 11. Only 10 of the lower ones were converged saddles that lead to the products, and those were at most 0.5 eV lower.", "As a test of the program alone, VASP made r²SCAN+rVV10 single points on the same structures for 1099 steps of smaller fragments without spin. Its barriers differed from our DFT code's by a mean 0.004 eV (0.6% of their mean size), and by at most 0.03."], "outcome": "The top is a saddle that was converged on DFT's forces, with a negative curvature along its mode. DFT relaxations from its two sides gave the structures before and after it. Those could stop at 0.05 eV/Å, so either may be a shelf and no true minimum.", "top_above_the_reactants_eV": {"rev-vdW-DF2": 0.64, "r²SCAN+rVV10": 0.72, "optB88-vdW": 0.7, "RPBE": 0.76, "range": "0.12 eV, 17% of their mean size (0.08 eV without RPBE)"}, "reaction_energy_eV": {"rev-vdW-DF2": -0.22, "r²SCAN+rVV10": -0.15, "optB88-vdW": -0.08, "RPBE": 0.0, "range": "0.22 eV, 196% of their mean size (0.14 eV without RPBE)", "signs": "too near zero to tell"}, "rates": {"about": "By transition-state theory, at kT/h over the highest in free energy of the top and the two sides, with no tunnelling, diffusion or count of equivalent paths. Where two fragments meet, a constant is per site, and is to be multiplied by both coverages. The adsorbate's atoms vibrate harmonically on a rigid slab, with imaginary modes and those under 50 cm⁻¹ raised to that, which understates the entropy of what is loosely bound.", "°C": [200, 300, 400], "forward": {"rev-vdW-DF2_zero_point_change_to_the_top_eV": -0.15, "rev-vdW-DF2_prefactor_over_the_top_at_300_°C_per_s": "6.1e+12", "log10_rate_constant_per_s": {"rev-vdW-DF2": [7.4, 8.4, 9.1], "r²SCAN+rVV10": [6.7, 7.8, 8.6], "optB88-vdW": [6.9, 8.0, 8.7], "RPBE": [6.2, 7.4, 8.3], "range": [1.2, 1.0, 0.8], "range_without_RPBE": [0.7, 0.6, 0.5]}}, "backward": {"rev-vdW-DF2_zero_point_change_to_the_top_eV": 0.07, "rev-vdW-DF2_prefactor_over_the_top_at_300_°C_per_s": "1.3e+13", "log10_rate_constant_per_s": {"rev-vdW-DF2": [3.1, 4.9, 6.1], "r²SCAN+rVV10": [3.1, 4.9, 6.1], "optB88-vdW": [4.1, 5.7, 6.8], "RPBE": [4.3, 5.8, 6.9], "range": [1.2, 0.9, 0.8], "range_without_RPBE": [1.0, 0.8, 0.7]}}}, "in_rev-vdW-DF2": {"apart": {"CH3*": "C to 2 Mo; H to 1 Mo", "CH2*": "C to 4 Mo; H to 1 Mo", "H*": "H to 4 Mo"}, "along_the_path": {"before": {"eV_against_the_top_on_the_structures_mesh": -0.65, "parting_C1–H2_Å": 1.14, "bonded": "C to 2 Mo; H to 1 Mo"}, "top": {"eV_against_the_top_on_the_structures_mesh": 0.0, "parting_C1–H2_Å": 1.7, "bonded": "C to 2 Mo; H to 1 Mo"}, "after": {"eV_against_the_top_on_the_structures_mesh": -0.65, "parting_C1–H2_Å": 2.85, "bonded": "C to 4 Mo; H to 1 Mo (×2)"}}, "at_the_top": {"bonds_to_the_slab_Å": {"C1–Mo(s)": [2.18, 2.27], "H2–Mo(s)": [1.75]}, "own_bonds_Å": {"C1–H3": 1.11, "C1–H4": 1.11}, "bader_charge_e": -0.73, "bader_charges_e": {"C1": -0.56, "H2": -0.18, "H3": -0.02, "H4": 0.03}, "work_function_eV": {"clean": 4.15, "with_it": 4.11}, "d_band_centre_of_the_bonded_atoms_when_clean_eV": -0.3, "largest_move_of_a_slab_atom_Å": 0.17, "wavenumbers_cm-1": "789i 167 278 304 488 555 787 887 1316 1693 2810 2833", "structure_Å": "C1 0.00 0.00 1.24; H2 -0.93 -1.40 1.51; H3 0.98 -0.28 1.69; H4 -0.57 0.42 2.10; Mo(s) -0.91 -1.45 -0.24; Mo(s) -0.82 1.39 -0.22"}}, "run_times": ["a search for a fragment's poses with the learned potential PET-MAD (112 atoms): 183 s on 16 vCPUs (AMD EPYC).", "a search for a step's saddles with the learned potential PET-MAD (112 atoms): 1,126 s on 16 vCPUs (AMD EPYC).", "rev-vdW-DF2 search for a saddle and its ends in our DFT code, with the learned potential PET-MAD choosing the steps, 2 runs (112 atoms): 1,091 to 1,688 s each on 16 vCPUs (Intel Xeon).", "rev-vdW-DF2 relaxation of a slab in our DFT code (108 atoms): 56 s on 16 vCPUs (AMD EPYC).", "rev-vdW-DF2 single point on a slab in our DFT code, with a search for lower electronic states, 3 runs (108 to 112 atoms): 35 to 953 s each on 16 vCPUs (AMD EPYC, Intel Xeon).", "r²SCAN+rVV10 single point on a slab in our DFT code, with a search for lower electronic states, 2 runs (108 to 112 atoms): 237 to 332 s each on 16 vCPUs (AMD EPYC, Intel Xeon).", "optB88-vdW single point on a slab in our DFT code, with a search for lower electronic states, 2 runs (108 to 112 atoms): 239 to 247 s each on 16 vCPUs (Intel Xeon).", "RPBE single point on a slab in our DFT code, with a search for lower electronic states, 2 runs (108 to 112 atoms): 151 to 180 s each on 16 vCPUs (Intel Xeon).", "searches for saddles and their ends with a learned potential, and not DFT (112 atoms): 12 s on one shared H100.", "rev-vdW-DF2 force constants of an adsorbate by finite differences in our DFT code (112 atoms): 840 s on 16 vCPUs (Intel Xeon)."]}